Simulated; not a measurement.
{"formula": "Hf2Ni3AuAl2", "space_group": "P3m1", "property": "Bader charges", "method": {"name": "r²SCAN, with Bader's analysis of the density", "program": "our DFT code", "known_error": "In our tests on over 100 crystals, our DFT code's and VASP's mean charges of an element differed by 0.01 e in the median, and by about 0.3 e at most, in perchlorates, where our DFT code's match a calculation with all the electrons."}, "notes": ["Sites are numbered by element in the order of the structure's list, and are given only where an element's atoms differ by 0.05 e or more.", "A Bader charge is not an oxidation state: in a salt it's usually smaller, and in an alloy it also counts how the atoms share the space.", "Our own script averages the atoms' charges, and gives any maximum of the density on a bond between two like atoms of a non-metal or metalloid to those atoms.", "Electrons between the atoms, as in an electride, count as an atom's unless the density has a maximum there.", "The values leave out spin–orbit coupling."], "values": {"mean_charges_e": {"Hf": 1.72, "Ni": -1.56, "Au": -2.05, "Al": 1.65}, "charges_of_unlike_sites_e": {"Hf1": 1.77, "Hf2": 1.67, "Ni1": -1.66, "Ni2": -1.49, "Ni3": -1.54, "Al1": 1.56, "Al2": 1.74}, "mean_basin_volumes_Å3": {"Hf": 13.6, "Ni": 17.9, "Au": 25.2, "Al": 7.7}}, "structure": {"cell": {"a": 4.138, "c": 8.184}, "sites": [["Hf", "1a", 0, 0, 0], ["Hf", "1b", "1/3", "2/3", 0.4704], ["Ni", "1a", 0, 0, 0.3156], ["Ni", "1a", 0, 0, 0.6413], ["Ni", "1b", "1/3", "2/3", 0.1527], ["Au", "1b", "1/3", "2/3", 0.8206], ["Al", "1c", "2/3", "1/3", 0.2391], ["Al", "1c", "2/3", "1/3", 0.6974]], "relaxed_in": "r²SCAN", "starting_structure": "a calculated one from the Open Quantum Materials Database"}, "ground_state": {"method": "r²SCAN", "program": "our DFT code", "energy_above_hull_meV_per_atom": 2, "magnetic_order": "none"}, "run_times": {"this_property": ["Our DFT code, r²SCAN single point with Bader charges (8 atoms, 882 k-points): 59 s on 4 vCPUs (AMD EPYC)."]}}